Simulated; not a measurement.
{"formula": "K6FeS4", "space_group": "P6_3mc", "property": "magnetic ordering temperature, exchange couplings and magnons", "method": {"name": "r²SCAN+rVV10 fit to collinear orders' energies, with a classical Monte Carlo", "program": "The DFT code and UppASD 6.0.2", "known_error": "On insulators in our tests, it came within a quarter of the measured ordering temperature for 8 of 17, and was mostly too high."}, "notes": ["These values belong to the calculated collinear order, which may well not be the real one, and another order would have others.", "The couplings are from the energies of collinear orders, with the relaxed crystal held. 7 runs were made, in cells of up to 44 atoms. The k-meshes have 18 to 27 points. The order's distortion, which is averaged out of the structure, is left out of these runs too. It lowers the calculated order, so the model can understate that order's stability and its ordering temperature.", "The Curie–Weiss temperature is much rougher than an ordering temperature, and can have the wrong sign where couplings compete.", "With the same couplings, quantum spins S would have mean-field and Curie–Weiss temperatures (S + 1)/S times as large as these classical ones.", "For Cr, Mn, Fe and Ni, r²SCAN's couplings are about 1.2 to 2.2 times too strong (judging by Alaei et al., arXiv:2504.15764). Classical spins order too low, which partly hides that in the temperature.", "The remaining notes are on the crystal's structure and ground state.", "Without a U, the gap in r²SCAN+rVV10 of a compound with moments on an open d shell can be several times too narrow.", "r²SCAN+rVV10 can choose the wrong magnetic order, or give one to a crystal that really has none.", "r²SCAN puts the magnetic metals Cr, Fe and Co too low in energy beside many of their compounds, so this crystal's energy above the hull may be too high."], "caution": "Some of these results are doubtful; see the notes after them.", "structure": {"cell": {"a": 9.743, "c": 7.571}, "sites": [["K", "6c", 0.1468, 0.8532, 0], ["K", "6c", 0.4719, 0.5281, 0.3205], ["Fe", "2b", "1/3", "2/3", 0.7035], ["S", "2b", "1/3", "2/3", 0.022], ["S", "6c", 0.1981, 0.8019, 0.607]], "relaxed_in": "r²SCAN+rVV10", "starting_structure": "a guess, made by putting other elements into another crystal's structure, and relaxing or resizing it with learned potentials"}, "values": {"neel_temperature_K": null}, "ground_state": {"method": "r²SCAN+rVV10", "program": "dft", "energy_above_hull_meV_per_atom": 26, "magnetic_order": "antiferromagnetic", "kind_of_order_is_decided_in_this_method": false}, "notes_on_the_results": {"notes": ["The fit is too poor for any of the figures below to be given as a value. Such a misfit comes from couplings of more than two spins, from orbitals that are filled differently in different orders, or from longer couplings than could be fitted.", "They are fitted to E = −Σ J e·e over pairs of unit vectors, so a positive J favours parallel spins. There are 2 couplings, out to 7.6 Å, which take in those of longer bonds. Of the couplings, 1 is too small to tell from none, and taken as none. The fit misses the energies by 7.2 meV per spin, where those energies span 18 meV per spin. The spins are Fe 4.0 μB, by the orders' net moments.", "The chief couplings in meV, each with the first atom's number of such neighbours: Fe–Fe +3.80 (2 at 7.57 Å).", "All of one atom's couplings add up to: Fe +7.60 meV.", "In the model this order is stable against every small turn, so no spiral, canting or other order lies lower.", "In a classical Monte Carlo (UppASD) it orders at 0.55 K, against 29 K in mean field. Its couplings of over a twentieth of the strongest join the spins only into chains. The Monte Carlo's figure then rests on what little holds the order together, and on the shape of the sample that was simulated, so it isn't given as a value. Whether and where the real crystal orders would also depend on quantum fluctuations and on the anisotropy, which is left out. The Curie–Weiss temperature is +29 K for these classical spins.", "Magnons, by UppASD's linear spin-wave theory without anisotropy: their band is 7.6 meV wide, and a softer mode lies below the long waves, so no speed is given for them.", "The remaining notes are on the crystal's structure and ground state.", "A distortion to a lower symmetry strains the crystal by up to 0.3% and shifts atoms by up to 0.05 Å, which is averaged out in the structure that is given."]}, "run_times": {"this_property": ["r²SCAN+rVV10 single point, 7 runs (44 atoms, spin-polarised): from 43 s to 97 s (both of those: 3×3×3 k-mesh) on 16 vCPUs (Intel Xeon), summing to 7.8 min.", "UppASD, classical Heisenberg Monte Carlo temperature scan with the model's ground state and spin waves (4 spins and 4 couplings per cell, supercells of some thousands of spins): 29 s on 16 vCPUs (AMD EPYC).", "Together these used 2.2 vCPU-hours."]}}